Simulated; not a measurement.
{"formula": "HgCd2Te3", "space_group": "Cmc2_1", "property": "point defect", "of": {"defect": "interstitial Cd"}, "method": {"name": "r²SCAN+rVV10 supercell at one k-point, searched from several starting structures in PBEsol, corrected for its size, and set against HSE06's band edges", "program": "VASP 6.6.1, with our DFT code for the band edges and the permittivity, and pydefect 0.10.1 for the correction"}, "notes": ["Charges from +2 to 0 were calculated, in a supercell of 48 atoms whose images lie 11.0 Å apart. There, at one mean-value k-point, away from Γ, VASP relaxed eight defect structures with PBEsol, and then, with r²SCAN+rVV10, the best at each charge that the defect held. A relaxation stops, often at its first step in the second functional, once it is predicted to gain under 4 meV more in the first or 8 meV in the second, and that gain is counted. One that runs out of steps may have up to 50 meV left. The size correction (after Kumagai and Oba) uses a static permittivity of 12.5 to 13.5 by axis.", "The remaining notes are on the crystal's structure and ground state.", "The ground state's two gaps alone don't show whether spin–orbit coupling has inverted the bands.", "Without spin–orbit coupling, a narrow gap in r²SCAN+rVV10 of a compound of Sb, Te, Hg or Tl can be too wide as well as too narrow.", "With spin–orbit coupling a gap in r²SCAN+rVV10 is usually too narrow, unless the bands are inverted, so it needn't be nearer the real one than the gap without."], "caution": "Some of these results are doubtful; see the notes after them.", "values": {"host_band_gap_eV": 1.06, "stable_charges": [2, 1, 0], "further_charges_may_be_stable": true, "transition_levels": [{"charges": "+2/+1", "above_valence_band_eV": 0.41, "below_conduction_band_eV": 0.65}, {"charges": "+1/0", "above_valence_band_eV": null, "below_conduction_band_eV": null}], "formation_energy_with_fermi_level_at_valence_band_top_eV": {"+2": 0.38, "+1": 0.79, "0": null}, "formation_energy_with_fermi_level_in_mid_gap_eV": 1.32, "growth_for_these_energies": {"favours_the_defect": "most", "chemical_potentials_from_elements_at_0_K_eV": {"Cd": -0.71}, "in_equilibrium_with": ["the phases into which the crystal would decompose, in its place", "elemental Hg", "solid CdTe from the Materials Project", "solid HgTe from the Materials Project"]}, "opposite_growth": {"chemical_potentials_from_elements_at_0_K_eV": {"Cd": -1.03}, "in_equilibrium_with": ["the phases into which the crystal would decompose, in its place", "elemental Te", "solid CdTe from the Materials Project"], "adds_to_formation_energy_eV": 0.32}, "unpaired_electrons": {"+2": 0, "+1": 1}}, "structure": {"cell": {"a": 13.802, "b": 7.971, "c": 7.563}, "sites": [["Hg", "4a", 0, 0.1668, 0], ["Cd", "8b", 0.1669, 0.3333, 0.4988], ["Te", "4a", 0, 0.167, 0.374], ["Te", "8b", 0.1669, 0.3338, 0.8723]], "relaxed_in": "r²SCAN+rVV10", "starting_structure": "a calculated one from the Open Quantum Materials Database"}, "ground_state": {"method": "r²SCAN+rVV10", "program": "our DFT code", "energy_above_hull_meV_per_atom": 8, "magnetic_order": "none"}, "notes_on_the_results": {"notes": ["Aligned by the mean electrostatic potential, HSE06's valence-band top lies 0.21 eV below r²SCAN+rVV10's, and its conduction-band bottom 0.20 eV above r²SCAN+rVV10's, whose gap is 0.65 eV with the supercell's settings. These values leave out spin–orbit coupling, which narrows the ground state's gap by 0.25 eV. Unless it is said below, a deep level stays put while those edges move, so its depth changes by that edge's shift.", "The level (+1/0) isn't given: a further electron may well be held like the one before it, but this method can't show how deeply. It isn't known whether the defect can turn negative. At a charge of +1 the hole has a wide orbital made of the band's own states, so that hole's energy is counted from the valence-band top, and moves with it from r²SCAN to HSE06.", "At a charge of +2, it has 4 Te at 2.79 to 2.99 Å, 1 Hg at 2.91 Å and 2 Cd at 3.32 to 3.38 Å, and one Hg atom has moved 1.1 Å away from it. At a charge of +1, with one unpaired electron and 35% of the atoms' spin on one Hg, it has 4 Te at 2.80 to 2.93 Å and 1 Hg at 3.12 Å, and one Hg atom has moved 3.1 Å away from it.", "At a charge of 0 it or the atoms near it can rearrange, but the best such structure that was found misses being stable by 0.23 eV where it comes nearest: it has 5 Te at 2.99 to 3.63 Å, 4 Cd at 3.01 to 3.64 Å and 2 Hg at 3.20 to 3.52 Å.", "These energies put the crystal 8 meV per atom above its competing phases of other formulas, which is within the functional's error, so it is taken as level with them, which narrows the chemical potentials' range or fixes them. From its element at 0 K, whatever else that would form, it costs 0.71 eV less.", "The following capture's numbers are only for information, and aren't settled, since a carrier has a wide orbital, which so small a cell confines. At a charge of +2 the defect can capture an electron from the conduction-band bottom, which frees 0.65 eV. The atoms then rearrange, by 38.7 amu^½ Å in mass-weighted distance, and give 1.18 eV to phonons, which is more than that, so it gives off no light. Of that relaxation, 0.09 eV is the correction for the cell's size, mostly for the ions' polarisation beyond it. The motion and its forces are only those within the cell. An atom moves by 1.5 Å or more, so that distance is too long if a like site lies nearer. By the forces that set off that motion, the phonons' mean energy is 5 meV, and so the Huang–Rhys factor is 239. The two states' parabolas cross 0.06 eV up, which is the classical barrier to capture without light. Any error in HSE06's gap passes into these energies.", "Not every starting structure settled in the search for a distortion that traps an electron at a charge of +2, so a lower state at a charge of +1 may have been missed.", "These further numbers aren't settled. By r²SCAN+rVV10's own states, at +2, +1 and 0, (+1/0) lies 0.22 eV inside the conduction band. A carrier in a wide orbital is counted from its band edge there, and moves with it from r²SCAN to HSE06. The energy of so spread a hole depends on the cell. At its one k-point, the perfect crystal's highest filled level lies 0.17 eV below the valence-band top. At a charge of +1 the search for a trapped electron found one that is bound by 0.45 eV, but its level reached the gap's other edge, where this method can't follow it. The distortion that traps the electron costs 0.56 eV, so that its light would peak at 0.05 eV.", "These numbers aren't settled, and are only for information. With the Fermi level at the valence-band top, the formation energy came out at 1.84 eV or less at a charge of 0. A bound isn't a run's energy, but that of the next charge with a weakly bound carrier added.", "Each charge's spin was chosen at a k-point that splits degenerate levels, and in PBEsol unless another came close there, so a higher one may be the true one. Only its likeliest places were calculated, so a lower one may have been missed. At a charge of +1 it has pushed one Hg so far that it may have taken that atom's site, and left that atom as the interstitial. The two may then cost less apart. Only the nearest neighbours are listed, so longer bonds may be left out.", "Another form of this crystal is 4 meV per atom lower, so this one may be unstable to a distortion that this supercell can't hold."], "on_the_method": {"known_error": "This sort of defect wasn't checked systematically, but donors' levels deeper than 0.1 eV were 0.4 eV from measured ones on average, and anion vacancies' 0.6 eV; formation energies were 0.5 eV off for Schottky and Frenkel pairs, nearly all in halides, and a like calculation of neutral oxygen vacancies was 0.8 eV off."}}, "run_times": {"this_property": ["Our DFT code, r²SCAN single point, 2 runs (12 atoms): 16 s (3×3×3 k-mesh) and 32 s (90 k-points) on 4 vCPUs (AMD EPYC).", "Our DFT code, r²SCAN single point with band energies (12 atoms, 60 k-points, bands at 70 k-points): 29 s on 16 vCPUs (AMD EPYC).", "Our DFT code, r²SCAN single point with band energies (12 atoms, 60 k-points, bands at 4 k-points): 26 s on 4 vCPUs (AMD EPYC).", "Our DFT code, HSE06 single point (12 atoms, 36 k-points): 2.9 min on 16 vCPUs (AMD EPYC).", "Our DFT code, r²SCAN single point with band energies (12 atoms, 60 k-points, bands at 4 k-points): 28 s on 4 vCPUs (AMD EPYC).", "Our DFT code, r²SCAN DFPT Γ-point phonons, permittivity and Born charges with their ground state (12 atoms, 90 k-points, further k-points of its own for the field's response): 3.2 min on 16 vCPUs (AMD EPYC).", "pydefect, finite-size charge corrections, 20 runs: 2 to 6 s each on 4 vCPUs, summing to 62 s.", "Its runs, timed or not, include those on the perfect crystal, and any on an element, but not those behind its hull of competing phases."]}}